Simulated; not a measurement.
{"material": "amorphous Ca₂La₂O₅ on GaN", "family": "amorphous insulators on GaN and silicon carbide", "design": {"channel": "GaN", "host": "La", "guest": "Ca", "share": 0.5, "nitrogen": 0}, "what": "one cell of amorphous Ca₂La₂O₅", "formula": "Ca22La22O55", "method": "Quenched from the melt with the learned potential PET-MAD, which also gave the vibrations, and relaxed with its cell in r²SCAN (our DFT code). The gap with vibrations is from one snapshot, so its difference from the gap at rest is noisy. A gap is at Γ. It passes over one filled level for every 20 anions, and up to as many empty ones that are spread over fewer than ten atoms. The optical permittivity is from r²SCAN in VASP.", "check_against_measurements": {"summary": "Barriers for holes were compared with 18 photoemission values from three groups, mostly of simple oxides on GaN. A change of insulator within one group's values was 0.63 eV off, against 1.03 eV for predicting no change, but among the metal oxides alone it was hardly better than predicting no change. Barriers for electrons failed the same check (1.6 eV off, no better than no change), and oxynitrides, the interface's own dipole and the other properties are unchecked.", "properties": {"barrier for holes": {"bar": "missed, with an error in a change of 0.63 eV, where 0.5 was allowed and predicting no change gives 1.03", "least_change_taken_as_resolved": "0.65 eV"}}, "failed": {"barrier for electrons": "an error in a change of 1.63 eV, against a bar of 0.50 and 1.60 for predicting no change"}}, "known_limit": "Against 12 measured cases on GaN and SiC, ten of this method's conduction edges were within about 0.8 eV, as often high as low. MgO's was about 3 eV too low, and that of an oxide of Al and Ti 1.5 eV too high. So a change in the barrier for electrons between insulators was no better than predicting none.", "caveats": ["By our own rule, a cell is partly crystallised if its cations' strongest Bragg peak is over half a perfect crystal's. Glassy ones have 0.15 to 0.4 of it, and some lie between.", "The hybrid's gaps of these glasses can miss those of real films by about 2 eV either way. Silica's is 9.9 eV against a measured 8.9 (Afanas'ev and Stesmans, 2000), and MgO's barriers on GaN are 2.3 eV for holes and 0.1 for electrons, against a measured 1.2 and 2.8 (Supardan and colleagues, 2019)."], "quench_ps": 13.8, "partly_crystallised": false, "density_g_cm3": 4.557, "optical_permittivity_zz": 3.69, "gap_ev": {"r2scan": 3.413, "hse06": 4.377, "dielectric_dependent_pbe0": 5.286, "dielectric_dependent_pbe0_with_vibrations": 5.18}, "cations": {"Ca": {"anions_around": 5.045, "median_bond_angstrom": 2.339}, "La": {"anions_around": 5.773, "median_bond_angstrom": 2.427}}, "largest_force_left_ev_angstrom": 0.036, "structure_from_learned_potential": {"lattice_angstrom": [[12.085, 0.0, 0.0], [0.0, 12.085, 0.0], [0.0, 0.0, 12.085]], "sites_fractional": [["La", 0.2237, 0.4732, 0.0015], ["La", 0.9977, 0.1028, 0.3964], ["O", 0.9456, 0.2239, 0.5534], ["Ca", 0.4554, 0.0144, 0.8099], ["Ca", 0.6062, 0.5484, 0.5801], ["O", 0.8101, 0.2555, 0.0216], ["La", 0.4817, 0.0437, 0.534], ["Ca", 0.8947, 0.3771, 0.6632], ["O", 0.1111, 0.5886, 0.8897], ["O", 0.3428, 0.9123, 0.4659], ["La", 0.1999, 0.75, 0.8115], ["O", 0.3028, 0.8608, 0.2229], ["La", 0.9228, 0.8412, 0.2716], ["Ca", 0.7999, 0.3543, 0.3863], ["O", 0.8006, 0.8682, 0.641], ["O", 0.0038, 0.7307, 0.1205], ["O", 0.538, 0.4184, 0.7146], ["La", 0.3951, 0.2731, 0.7225], ["O", 0.0339, 0.126, 0.9561], ["O", 0.5897, 0.9363, 0.4113], ["Ca", 0.732, 0.8335, 0.4735], ["Ca", 0.6446, 0.2834, 0.6149], ["La", 0.2165, 0.0978, 0.0046], ["O", 0.028, 0.0088, 0.6723], ["O", 0.1803, 0.8006, 0.6081], ["O", 0.8647, 0.5246, 0.3248], ["O", 0.5755, 0.4662, 0.9829], ["O", 0.8769, 0.5168, 0.8084], ["Ca", 0.4373, 0.5556, 0.8083], ["O", 0.7595, 0.3037, 0.7806], ["La", 0.3428, 0.531, 0.304], ["O", 0.649, 0.4215, 0.2863], ["Ca", 0.7244, 0.8951, 0.0646], ["O", 0.6906, 0.197, 0.4085], ["Ca", 0.1609, 0.2888, 0.2139], ["Ca", 0.6867, 0.6113, 0.2913], ["La", 0.9417, 0.3674, 0.9288], ["La", 0.2037, 0.7676, 0.0975], ["O", 0.3248, 0.663, 0.9755], ["Ca", 0.7148, 0.0375, 0.3188], ["O", 0.014, 0.7826, 0.7922], ["O", 0.7426, 0.8028, 0.243], ["La", 0.5367, 0.2667, 0.3231], ["Ca", 0.9849, 0.8276, 0.6117], ["Ca", 0.2029, 0.9852, 0.5752], ["Ca", 0.3777, 0.7678, 0.5965], ["O", 0.1845, 0.623, 0.2442], ["O", 0.3582, 0.68, 0.4304], ["O", 0.0613, 0.3938, 0.0862], ["O", 0.0487, 0.3379, 0.7764], ["O", 0.5688, 0.1429, 0.7236], ["O", 0.9754, 0.2765, 0.3005], ["O", 0.0975, 0.9259, 0.3739], ["O", 0.7514, 0.4343, 0.5564], ["O", 0.8521, 0.5129, 0.0498], ["O", 0.3731, 0.4677, 0.1273], ["La", 0.4428, 0.3056, 0.0179], ["Ca", 0.2555, 0.0194, 0.3139], ["O", 0.1287, 0.1049, 0.1883], ["O", 0.6874, 0.6605, 0.4671], ["La", 0.9868, 0.5411, 0.1926], ["O", 0.2257, 0.3315, 0.6179], ["O", 0.1577, 0.1413, 0.4746], ["O", 0.8518, 0.9786, 0.4259], ["La", 0.1576, 0.4841, 0.7044], ["La", 0.6723, 0.8363, 0.7758], ["La", 0.6896, 0.4805, 0.8286], ["O", 0.3219, 0.4136, 0.8513], ["La", 0.9262, 0.6641, 0.9259], ["La", 0.6922, 0.151, 0.8818], ["O", 0.3819, 0.1562, 0.9029], ["O", 0.5742, 0.2417, 0.1327], ["O", 0.8411, 0.0097, 0.1688], ["O", 0.817, 0.0493, 0.8018], ["O", 0.5011, 0.8873, 0.6778], ["O", 0.61, 0.9615, 0.921], ["O", 0.4022, 0.1274, 0.3562], ["Ca", 0.8712, 0.5884, 0.4958], ["Ca", 0.3064, 0.2465, 0.4708], ["O", 0.0208, 0.4897, 0.5664], ["O", 0.6086, 0.6436, 0.7551], ["La", 0.9415, 0.1611, 0.1233], ["O", 0.2642, 0.2721, 0.0659], ["Ca", 0.8486, 0.0562, 0.6189], ["O", 0.3288, 0.0942, 0.6581], ["Ca", 0.4798, 0.6046, 0.0651], ["Ca", 0.0989, 0.1929, 0.6688], ["La", 0.1709, 0.7568, 0.4145], ["Ca", 0.7021, 0.3876, 0.1099], ["O", 0.967, 0.7396, 0.4377], ["O", 0.1834, 0.9009, 0.9463], ["O", 0.311, 0.6289, 0.7068], ["O", 0.5033, 0.6535, 0.2361], ["Ca", 0.0775, 0.3546, 0.4596], ["O", 0.8173, 0.8227, 0.9271], ["O", 0.2361, 0.3783, 0.3574], ["La", 0.4611, 0.8167, 0.3264], ["La", 0.9703, 0.9599, 0.8609], ["O", 0.4799, 0.2685, 0.5288]]}, "structure_after_r2scan": {"lattice_angstrom": [[12.222, -0.506, 0.132], [-0.506, 12.025, 0.012], [0.132, 0.012, 11.966]], "sites_fractional": [["La", 0.2316, 0.4817, 0.9756], ["La", 0.0084, 0.0988, 0.3984], ["O", 0.933, 0.2356, 0.5488], ["Ca", 0.4298, 0.9944, 0.8279], ["Ca", 0.5969, 0.4892, 0.4962], ["O", 0.8241, 0.2477, 0.0126], ["La", 0.4922, 0.0405, 0.5433], ["Ca", 0.886, 0.3843, 0.6686], ["O", 0.1026, 0.5897, 0.8837], ["O", 0.3479, 0.9226, 0.4567], ["La", 0.1962, 0.7622, 0.8041], ["O", 0.3013, 0.9101, 0.1989], ["La", 0.9227, 0.8426, 0.2542], ["Ca", 0.7949, 0.3225, 0.3985], ["O", 0.792, 0.8569, 0.6402], ["O", 0.0252, 0.7421, 0.1096], ["O", 0.5353, 0.4158, 0.6791], ["La", 0.3846, 0.2538, 0.7487], ["O", 0.0618, 0.075, 0.9738], ["O", 0.5918, 0.9318, 0.3909], ["Ca", 0.7185, 0.8252, 0.4716], ["Ca", 0.6488, 0.2779, 0.6312], ["La", 0.2373, 0.0604, 0.043], ["O", 0.015, 0.0163, 0.656], ["O", 0.175, 0.8059, 0.6068], ["O", 0.9272, 0.4638, 0.3442], ["O", 0.603, 0.4501, 0.0095], ["O", 0.859, 0.5291, 0.8195], ["Ca", 0.4372, 0.5491, 0.7619], ["O", 0.7466, 0.3093, 0.7883], ["La", 0.3482, 0.5384, 0.3005], ["O", 0.6689, 0.4146, 0.2994], ["Ca", 0.7122, 0.8783, 0.0692], ["O", 0.6489, 0.1849, 0.4533], ["Ca", 0.2015, 0.3005, 0.2014], ["Ca", 0.6669, 0.6085, 0.26], ["La", 0.9389, 0.3869, 0.9313], ["La", 0.2237, 0.7685, 0.091], ["O", 0.3241, 0.6531, 0.9815], ["Ca", 0.7329, 0.0609, 0.3193], ["O", 0.0149, 0.7987, 0.7989], ["O", 0.7682, 0.7584, 0.2005], ["La", 0.5269, 0.2625, 0.316], ["Ca", 0.9767, 0.8293, 0.6071], ["Ca", 0.2036, 0.9981, 0.5712], ["Ca", 0.3687, 0.7755, 0.5855], ["O", 0.192, 0.6437, 0.2419], ["O", 0.3597, 0.6954, 0.4182], ["O", 0.0801, 0.3853, 0.0843], ["O", 0.0373, 0.3454, 0.7748], ["O", 0.5504, 0.1485, 0.7354], ["O", 0.8781, 0.1974, 0.2939], ["O", 0.1136, 0.9401, 0.3925], ["O", 0.7556, 0.4255, 0.5523], ["O", 0.8754, 0.5134, 0.0685], ["O", 0.3441, 0.4359, 0.1243], ["La", 0.4519, 0.2975, 0.0427], ["Ca", 0.2714, 0.0568, 0.3237], ["O", 0.1101, 0.1259, 0.2189], ["O", 0.691, 0.6448, 0.4401], ["La", 0.0151, 0.5399, 0.1967], ["O", 0.2428, 0.3425, 0.6511], ["O", 0.1607, 0.1678, 0.4881], ["O", 0.8488, 0.968, 0.4204], ["La", 0.1479, 0.4963, 0.6942], ["La", 0.6596, 0.838, 0.7879], ["La", 0.6741, 0.4828, 0.8291], ["O", 0.3737, 0.4101, 0.879], ["La", 0.9216, 0.6772, 0.9399], ["La", 0.6838, 0.1476, 0.8943], ["O", 0.3701, 0.1558, 0.9246], ["O", 0.5964, 0.226, 0.1329], ["O", 0.8319, 0.9923, 0.1591], ["O", 0.7992, 0.0521, 0.7931], ["O", 0.5006, 0.8817, 0.6796], ["O", 0.5989, 0.9571, 0.9281], ["O", 0.4018, 0.1597, 0.4311], ["Ca", 0.8662, 0.5783, 0.4766], ["Ca", 0.2991, 0.3027, 0.4772], ["O", 0.0152, 0.5049, 0.5718], ["O", 0.5796, 0.6492, 0.8452], ["La", 0.9462, 0.1513, 0.1175], ["O", 0.3406, 0.1893, 0.1756], ["Ca", 0.8385, 0.0518, 0.6093], ["O", 0.3319, 0.0739, 0.6813], ["Ca", 0.492, 0.6007, 0.0264], ["Ca", 0.0851, 0.2055, 0.6609], ["La", 0.1656, 0.7665, 0.4085], ["Ca", 0.7268, 0.3714, 0.1223], ["O", 0.9689, 0.7345, 0.418], ["O", 0.265, 0.9015, 0.93], ["O", 0.3009, 0.6357, 0.7038], ["O", 0.4998, 0.6693, 0.2037], ["Ca", 0.0431, 0.3757, 0.4446], ["O", 0.8112, 0.8274, 0.9253], ["O", 0.2008, 0.4015, 0.3542], ["La", 0.449, 0.8344, 0.3052], ["La", 0.9521, 0.969, 0.8507], ["O", 0.446, 0.4146, 0.4031]]}, "run_times": ["r²SCAN and HSE06 on the channel's crystal in our DFT code (4 atoms): 11 s on 16 vCPUs (Intel Xeon).", "melt, quench and vibrations of the glass with PET-MAD, 6 runs (99 atoms): 1,906 to 2,664 s each on 4 vCPUs (AMD EPYC).", "r²SCAN relaxation of the glass in our DFT code, 6 runs (99 atoms): 201 to 595 s each on 16 vCPUs (AMD EPYC).", "levels of the glass in our DFT code, once with HSE06 and twice with dielectric-dependent PBE0, 6 runs (99 atoms): 333 to 953 s each on 16 vCPUs (AMD EPYC, Intel Xeon).", "melt and quench of the insulator on the channel with PET-MAD, 10 runs (285 atoms): 724 to 1,442 s each on 16 vCPUs (AMD EPYC, Intel Xeon).", "r²SCAN relaxation of the stack in our DFT code, 10 runs (375 atoms): 746 to 1,560 s each on 16 vCPUs (AMD EPYC, Intel Xeon)."]}